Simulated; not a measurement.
{"formula": "CrTiSe4", "space_group": "P2/m", "property": "band gap", "method": {"name": "HSE06, without phonons or spin–orbit coupling", "program": "dft", "known_error": "In our tests HSE06 left no gap in two magnets that are measured to have one of about 1 eV or more."}, "notes": ["The calculation keeps the crystal's symmetry, so it could miss a gap that needs orbitals or charges to order, or atoms to pair.", "The remaining notes are on the crystal's structure and ground state.", "Without a U, r²SCAN+rVV10 can turn an insulating sulfide or selenide with moments into a metal, as r²SCAN did GaV₄S₈ in our tests, though most such metals had no gap in HSE06 either.", "r²SCAN+rVV10 can give a metal moments that are too large, or that the real one lacks, and can choose the wrong order."], "caution": "The crystal's structure or ground state is in some doubt; see the notes after the results.", "structure": {"cell": {"a": 5.936, "b": 3.517, "c": 6.569, "beta": 107.88}, "sites": [["Cr", "1a", 0, 0, 0], ["Ti", "1e", 0.5, 0.5, 0], ["Se", "2m", 0.2486, 0, 0.7532], ["Se", "2n", 0.242, 0.5, 0.242]], "relaxed_in": "r²SCAN+rVV10", "starting_structure": "a calculated one from the Alexandria database"}, "values": {"band_gap_eV": 0.0}, "ground_state": {"method": "r²SCAN+rVV10", "program": "dft", "energy_above_hull_meV_per_atom": 35, "band_gap_eV": 0.0, "magnetic_order": "ferromagnetic"}, "notes_on_the_results": {"notes": ["Neither spin has a gap at the Fermi level in HSE06.", "The remaining notes are on the crystal's structure and ground state.", "Another structure of this formula, one from Alexandria in space group P2/m too but with its atoms arranged differently, lies 10 meV per atom below the crystal."]}, "run_times": {"this_property": ["HSE06 single point with band energies, 2 runs (6 atoms, 128 k-points, bands at 4 k-points, spin-polarised): 47 s each on 16 vCPUs (AMD EPYC).", "PBEsol+U single point, 6 runs (6 atoms, 24 k-points, spin-polarised): 6 to 8 s each on 4 vCPUs (AMD EPYC), summing to 41 s.", "PBEsol+U search for the lowest filling of the orbitals (6 atoms, 24 k-points, spin-polarised, light settings): 4 s on 4 vCPUs (AMD EPYC).", "Together these used 28 vCPU-minutes."]}}